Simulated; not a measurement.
{"formula": "SrZn2O3", "space_group": "Immm", "property": "electric field gradients and quadrupole couplings", "method": {"name": "r²SCAN", "program": "dft", "known_error": "In our tests on 74 crystals, 83 quadrupole couplings of various elements lay typically 10% from the measured ones, and within 25% four times in five, though small ones can be far off."}, "notes": ["The gradients are for atoms at rest. Vzz is the tensor's principal value of largest size. A coupling is the size of eQVzz/h, for the isotope's tabulated quadrupole moment Q (Stone, IAEA, INDC(NDS)-0833, 2021). A site's number counts its element's sites in the structure's order.", "The remaining notes are on the crystal's structure and ground state.", "The gap of an oxide of Zn, Cd, In or tetravalent Sn in r²SCAN is often half the real one."], "structure": {"cell": {"a": 3.322, "b": 4.261, "c": 10.431}, "sites": [["Sr", "2a", 0, 0, 0], ["Zn", "4i", 0, 0, 0.3119], ["O", "2c", 0.5, 0.5, 0], ["O", "4j", 0.5, 0, 0.1986]], "relaxed_in": "r²SCAN", "starting_structure": "a calculated one from the Open Quantum Materials Database"}, "values": {"sites": {"Sr": {"Vzz_1e21_V_per_m2": 1.57, "asymmetry": 0.02, "isotope": "87Sr", "quadrupole_coupling_size_MHz": 11.5, "highest_NQR_line_MHz": 1.92}, "Zn": {"Vzz_1e21_V_per_m2": -2.78, "asymmetry": 0.65, "Vzz_axis": "along c (towards a neighbouring O)", "isotope": "67Zn", "quadrupole_coupling_size_MHz": 8.2, "highest_NQR_line_MHz": 2.3}, "O1": {"Vzz_1e21_V_per_m2": 7.56, "asymmetry": 0.18, "isotope": "17O", "quadrupole_coupling_size_MHz": 4.68, "highest_NQR_line_MHz": 1.4}, "O2": {"Vzz_1e21_V_per_m2": -1.38, "asymmetry": 0.56, "isotope": "17O", "quadrupole_coupling_size_MHz": 0.856, "highest_NQR_line_MHz": 0.243}}}, "ground_state": {"method": "r²SCAN", "program": "dft", "energy_above_hull_meV_per_atom": 33, "magnetic_order": "none"}, "run_times": {"this_property": ["r²SCAN single point with electric field gradients (6 atoms, 540 k-points): 12 s on 4 vCPUs (Intel Xeon)."]}}